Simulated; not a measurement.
{"formula": "CaTiVO5", "space_group": "C2/c", "property": "refractive index and optical absorption", "method": {"name": "r²SCAN+U by independent particles, moved to HSE06's gap, without excitons, local fields, phonons or spin–orbit coupling", "program": "dft", "known_error": "We have no test on magnets, and in our tests on 54 other crystals with direct gaps over 1.2 eV, it missed the refractive index measured below the gap by 3% on average."}, "notes": ["HSE06 can hold up moments and open a false gap in a compound that is really a metal, as many with one d electron or a mixed valence are.", "The onsets share the error of HSE06's gap. In our tests on seven magnetic oxides of Ti or V, HSE06's gap was 0.9 to 2.2 eV wider than the measured one.", "The remaining notes are on the crystal's structure and ground state.", "r²SCAN+U can choose the wrong magnetic order, or give one to a crystal that really has none.", "A U can give moments to a compound with one d electron that really has none, as it does the metal SrVO₃, and VO₂, whose ions really pair."], "caution": "Some of these results are doubtful; see the notes after them.", "values": {"refractive_index_at_long_wavelengths": 2.15, "electronic_permittivity": 4.61, "refractive_index_at_589_nm": 2.31, "refractive_index_at_589_nm_by_polarisation": {"perpendicular to the bc plane": 2.22, "along b": 2.34, "along c": 2.37}, "birefringence_at_long_wavelengths": 0.105, "birefringence_at_589_nm": 0.154, "abbe_number": null, "onset_of_direct_absorption_at_1_per_μm_eV": 2.18, "onset_above_band_gap_eV": 0.43, "onset_of_direct_absorption_at_10_per_μm_eV": 3.77, "direct_absorption_at_589_nm_per_μm": 0.2, "efficiency_of_an_ideal_solar_cell_0.5_μm_thick_by_direct_absorption_percent": 15.1}, "structure": {"cell": {"a": 6.591, "b": 9.026, "c": 7.164, "beta": 112.54}, "sites": [["Ca", "4e", 0, 0.3231, 0.25], ["Ti", "4a", 0, 0, 0], ["V", "4e", 0, 0.6766, 0.25], ["O", "4e", 0, 0.0673, 0.25], ["O", "8f", 0.0999, 0.2045, 0.6036], ["O", "8f", 0.1833, 0.449, 0.9229]], "relaxed_in": "r²SCAN+U (U = 1.4 eV on Ti and 1 eV on V)", "starting_structure": "a calculated one from the Alexandria database"}, "ground_state": {"method": "r²SCAN+U", "program": "dft", "energy_above_hull_meV_per_atom": 62, "magnetic_order": "ferromagnetic", "kind_of_order_is_decided_in_this_method": false}, "notes_on_the_results": {"notes": ["Every transition is moved up by 1.44 eV, which makes the least direct gap 1.85 eV, as in HSE06. The band gap in HSE06 is 1.76 eV, and without phonons nothing is absorbed between the two.", "The transition across r²SCAN+U's least direct gap, at Γ, is forbidden or nearly so: its Kane energy 2|p|²/m is under 0.01 eV. No transition at that point up to 3.0 eV higher has a mean Kane energy of 1 eV.", "Direct absorption that is under 1 per μm, but can still matter in a thick piece, begins at the least direct gap of 1.85 eV.", "Some polarisation reaches 1 per μm at 2.14 eV, and at 2.36 eV all of them do, a spread of 0.22 eV. The first polarisation lies at 27° from c and the last nearly perpendicular to the bc plane, 71° apart.", "Up to 9 eV, the mean ε₂, smoothed by 0.1 eV, has peaks of 0.95 at 2.6 eV, 1.4 at 3.9 eV, 6.2 at 5.8 eV and 5.4 at 7.4 eV.", "Light of 589 nm lies above the direct gap, so the index there is the real part of a complex one, which we haven't tested and which can change fast with the wavelength. The mean index rises by 0.0687 from 656 to 486 nm, for an Abbe number of 19.2, which doesn't count, since the crystal absorbs at or near those wavelengths.", "Sunlight (AM1.5G) offers 20.9 mA/cm² above the band gap of 1.76 eV, of which a film 500 nm thick on a mirror, with no reflection at its front, absorbs 11.4 by direct transitions. With only the radiative loss of a perfect absorber with that gap, a film's efficiency would be 15.1%. That is as uncertain as the absorption near the edge.", "The shift exceeds the gap that it corrects, so the strength of the absorption near the edge is uncertain. Where that absorption is strong, the index is uncertain too, even at long wavelengths. In a magnet one shift for all transitions is crude, and those within an ion's own shell, which colour many such crystals, are missing.", "The remaining notes are on the crystal's structure and ground state.", "The magnetic order is undecided, since the lowest states are too close to rank with confidence.", "The gap depends on the order: in r²SCAN+U and on the same k-points, another state, with opposed spins and no net moment, has a gap that is 0.40 eV wider."]}, "run_times": {"this_property": ["HSE06 single point with band energies (16 atoms, 45 k-points, bands at 5 k-points, spin-polarised): 36 s on 16 vCPUs (AMD EPYC).", "r²SCAN+U single point with independent-particle optics (16 atoms, 192 k-points, 141 bands, k·p interpolation between the k-points, spin-polarised): 59 s on 16 vCPUs (AMD EPYC).", "r²SCAN+U single point with independent-particle optics (16 atoms, 192 k-points, 1 k-point for the optics, 49 empty bands, spin-polarised): 50 s on 16 vCPUs (AMD EPYC).", "Together these used 39 vCPU-minutes."]}}